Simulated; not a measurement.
{"formula": "Cs3YbBr6", "space_group": "P4_2/m", "property": "magnetic ground state among collinear orders", "method": {"name": "r²SCAN+rVV10", "program": "dft", "known_error": "On compounds of Ce, Yb and the actinides in our tests, it told rightly whether a magnet has a net moment or is an antiferromagnet in 29 of 41, and gave moments to 30 of 43 that have no magnetic order. Its competing phases and elements may have used any of our builds. Put on one zero, their energies agreed within 0.13 meV per atom in nine of ten, but about one magnetic run in fifty ended in another state."}, "notes": ["The moments are spins alone, and a site's is that within a sphere whose radius is about 0.4 of its atom's shortest bond.", "The values with spin–orbit coupling rest on a further run, with no atom moved and the spins started along c. All the others leave it out.", "r²SCAN binds trivalent Yb too weakly, by about 0.6 eV for each Yb atom beyond its usual error, and divalent YbCl₂ by 0.4, in our tests against measurement. It also puts Yb's filled 4f levels too high, which narrows the gap of a compound of divalent Yb or closes it.", "Beside the open 4f shell of trivalent Ce, Eu or Yb, the gap in r²SCAN+rVV10 usually opens at the 4f levels, and was 4 to 8 times too narrow in our tests on five oxides.", "With spin–orbit coupling a gap in r²SCAN+rVV10 is usually too narrow, so it needn't be nearer the real one than the gap without."], "caution": "Some of these results are doubtful; see the notes after them.", "values": {"magnetic_order": "antiferromagnetic", "kind_of_order_is_decided_in_this_method": true, "net_moment_μB_per_formula_unit": 0.0, "site_moments_μB": {"Yb": [0.81, -0.81]}, "with_spin_orbit": {"sizes_of_spin_moments_μB": {"Yb": 0.74}}, "without_it_on_the_same_k_points": {"sizes_of_spin_moments_μB": {"Yb": 0.81}}, "list_of_orders": [{"order": "the ground state's order (spins opposed in all of the Yb–Yb pairs at 7.89 Å and half at 7.92 Å)", "energy_meV_per_magnetic_atom": -4.8}, {"order": "parallel spins", "energy_meV_per_magnetic_atom": 0}, {"order": "spins opposed in none of the Yb–Yb pairs at 7.89 Å and half at 7.92 Å", "energy_meV_per_magnetic_atom": 0.1}, {"order": "spins opposed in none of the Yb–Yb pairs at 7.89 Å and all at 7.92 Å", "energy_meV_per_magnetic_atom": 0.2}]}, "structure": {"cell": {"a": 9.707, "c": 7.9}, "sites": [["Cs", "2a", 0, 0, 0], ["Cs", "4j", 0.4084, 0.2367, 0], ["Yb", "2c", 0, 0.5, 0], ["Br", "4j", 0.2714, 0.581, 0], ["Br", "8k", 0.0653, 0.307, 0.2452]], "relaxed_in": "r²SCAN+rVV10", "starting_structure": "a guess, made by putting other elements into another crystal's structure, and relaxing or resizing it with learned potentials"}, "ground_state": {"method": "r²SCAN+rVV10", "program": "dft", "energy_above_hull_meV_per_atom": 0}, "notes_on_the_results": {"notes": ["By their coarse meshes of k-points, the list's energies can be several meV off.", "Spins are opposed in all of the Yb–Yb pairs at 7.90 Å and in half at 7.92 Å. The spins form alternating (101) layers, 6.1 Å apart. With its spins parallel, the net moment is 1.00 μB per formula unit, which counts the spin outside the spheres too.", "This is the lowest state found from five collinear starts. The list's distances and energies, per Yb, are from rougher runs with fewer k-points, on the structure relaxed from parallel spins. With the two compared states relaxed and with the full k-points, this state lies 7.2 meV per Yb below parallel spins. The list leaves out the state without moments, which lies at +452.", "In its magnetic order, a distortion strains the crystal by up to 0.2% and shifts atoms by up to 0.04 Å, which is averaged out in the structure that is given.", "The ground state's band edges weren't searched for again with spin–orbit coupling, so its gap with that may be too wide."]}}